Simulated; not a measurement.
{"formula": "Mn3C2", "space_group": "R-3c", "property": "surface energy and work function", "of": {"face": "(1 0 -1 1)", "termination": "Mn, with C at 0.36 Å, Mn at 0.75 Å and C at 1.14 Å beneath it as cut"}, "method": {"name": "r²SCAN on a slab", "program": "dft", "known_error": "In our r²SCAN tests on four faces of Fe and Ni, work functions were 0.25 to 1.0 eV too low, and Fe's mean surface energy matched measurement; other magnets' are untested."}, "notes": ["The slab was started in the crystal's magnetic order, and no other was tried at the face.", "The surface stress is rough: in our test on one face of a metal, it went from 0.8 to 1.9 N/m with the mesh and the thickness.", "The moments are sizes, for each element's outermost atoms, however deep those lie. Each is within a sphere whose radius is about 0.4 of its atom's shortest bond, so a change in that bond at the face changes the value by that alone.", "The cut breaks 56.0 Mn–Mn (2.73 to 2.95 Å) and 25.8 Mn–C (1.95 to 2.03 Å) bonds per nm², for the two new faces together.", "The slab is bare and stoichiometric. A learned potential (PET-OMat) chose its cut and starting positions, from which r²SCAN relaxed it. A reconstruction may have been missed, and no other thickness was tried.", "The remaining notes are on the crystal's structure and ground state.", "r²SCAN can give a metal moments that are too large, or that the real one lacks, and can choose the wrong order."], "structure": {"cell": {"a": 4.987, "c": 13.293}, "sites": [["Mn", "18e", 0.3176, 0, 0.25], ["C", "12c", 0, 0, 0.1543]], "relaxed_in": "r²SCAN", "starting_structure": "a calculated one from the Alexandria database", "slab": {"atoms": 30, "thickness_A": 12.3, "surface_cell": {"a": 4.99, "b": 5.28, "gamma": 118.2}}}, "values": {"surface_energy_J_per_m2": 2.4, "work_function_eV": 4.18, "tensile_surface_stress_averaged_over_directions_N_per_m": 1.0, "outer_atoms_move_out_from_slab_middle_A": {"Mn": -0.16}, "moment_within_spheres_of_topmost_atoms_μB": {"Mn": 2.9}, "their_moment_within_spheres_in_the_crystal_μB": {"Mn": 2.22}}, "ground_state": {"method": "r²SCAN", "program": "dft", "energy_above_hull_meV_per_atom": 61, "magnetic_order": "ferromagnetic"}, "run_times": {"this_property": ["The learned potential PET-OMat, first guess at the structure, which DFT may not use (10 atoms): 10 s on 4 vCPUs (Intel Xeon).", "The learned potential PET-OMat, screening and relaxations of candidate slabs, 3 runs (at most 96 atoms): from 44 s (1 face) to 1.9 min (13 faces) on 16 vCPUs, summing to 3.4 min.", "r²SCAN relaxation in a fixed cell, 3 runs (30 atoms, spin-polarised, cell with vacuum, 5 steps): from 26 s (64 k-points) to 72 s (56 k-points) on 16 vCPUs, summing to 2.5 min.", "r²SCAN single point, 4 runs (spin-polarised): from 27 s to 2.3 min (both of those: 30 atoms, 121 k-points, cell with vacuum) on 16 vCPUs, summing to 5.2 min.", "r²SCAN single point, 2 runs (10 atoms, spin-polarised): 75 s (1,815 k-points) and 6.5 min (2,178 k-points) on 4 vCPUs.", "Together these used 3.5 vCPU-hours.", "These runs were for 3 cuts of its faces together."]}}